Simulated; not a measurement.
{"material": "NbNi₃ on CdTe(110)", "family": "metallic compounds on III–V and II–VI semiconductors", "design": {"semiconductor": "CdTe", "face": "(110)", "contact": "NbNi3"}, "name": "NbNi₃ on CdTe(110)", "semiconductor": "CdTe", "semiconductor_face": "(110)", "contact": "NbNi3", "contact_structure": "relaxed from COD 1522733", "contact_space_group": "Pmmn", "spin": "none, so any magnetic order is left out", "terminating_element": null, "segregated_element": null, "method": "Periodic cells of alternating semiconductor and contact, each with two interfaces and its own orientation of the contact, which takes the strain. The learned potential PET-MAD chose each cell's endings and arrangement. Our DFT code then relaxed all but the semiconductor's middle in r²SCAN (PAW, 480 eV). A barrier joins r²SCAN's Fermi level to the bulk's HSE06 band edges through the electrostatic potential in that middle, with spin–orbit coupling in the valence edge. It and the interface energy are means of the cell's two interfaces. The interface energy is against the bulk semiconductor and the strained contact, whose strain energy is the learned potential's, at the chemical potentials given, which are in the middle of any range that is left free, and against the pure element for any added atoms. That with no reservoir has each cell at the potentials that favour it least, of those that the two crystals allow. A relaxation has settled once its forces are under 0.12 eV/Å and the next step promises under 0.03 eV, or once they are under 0.35 eV/Å and two steps have gained under 0.03 eV.", "check_against_measurements": {"summary": "This method failed its comparison with measurements on such contacts. Against 47 published barriers of cleanly laid contacts on III–V crystals, nearly all pure metals and two on an antimony-covered face, it was 0.30 eV off (root mean square), and 0.19 eV too low on average. The difference between two contacts on one crystal was 0.22 eV off, which is worse than the 0.17 eV of predicting none, though the difference between two semiconductors under one metal did beat that. These compounds, the ordered alloys and interface energies are unchecked. So these values are this method's, and aren't known to be a real contact's.", "properties": {}}, "notes": ["every interface is clean and at 0 K; the search lets the outer 3 to 4 Å of each crystal mix, which for a reactive metal can take up most or all of the contact, as that may be only 11 Å thick", "the search is short and can miss the lowest arrangement, and the barriers have no image lowering or band bending", "the k-mesh is shifted to leave out the zone's centre, so states at a band's very edge aren't sampled; a negative barrier means that the Fermi level lies in the band, and its size is rough", "VASP supplied the band edges' small steps from the k-mesh to the true extrema, and the spin–orbit shift", "the comparison with measurements above has no II–VI crystal; in a separate one, electron barriers on ZnS, ZnTe and CdTe were nearly 0.4 eV too low"], "caution": "Some of these results are doubtful; see the notes after them.", "electron_barrier_eV": -0.05, "hole_barrier_eV": 1.29, "hse06_band_gap_eV": 1.24, "interface_energy_J_per_m2": 1.06, "interface_energy_with_no_reservoir_J_per_m2": 1.36, "values_are": "means over the cells", "cells_without_a_result": 0, "barrier_standard_error_eV": 0.13, "barrier_standard_error_is": "from the difference between a cell's two interfaces", "chemical_potentials_against_the_elements_eV": {"Cd": -0.57, "Te": -0.57, "Nb": -0.56, "Ni": -0.19}, "cells": [{"contact_face": "(110)", "contact_strains_percent": [2.8, -0.4], "area_angstrom2": 60.9, "formula": "Cd22Nb16Ni52Te26", "electron_barrier_eV": -0.05, "hole_barrier_eV": 1.29, "interface_energy_J_per_m2": 0.94, "rough_electron_barriers_at_the_semiconductors_upper_and_lower_faces_from_the_field_in_its_middle_eV": [-0.22, 0.12], "k_mesh": [4, 4, 1], "largest_force_eV_per_angstrom": 0.05, "relaxation_settled": true, "thickest_mixed_layer_angstrom": 0.0, "contact_atoms": 68, "contact_atoms_over_3.6_angstrom_from_the_semiconductors": 44, "structure_from_the_learned_potential": {"lattice_angstrom": [[4.639, 6.561, 0.0], [-4.639, 6.561, 0.0], [-0.513, -1.025, 41.983]], "species": ["Ni", "Ni", "Ni", "Ni", "Ni", "Ni", "Ni", "Ni", "Nb", "Nb", "Nb", "Nb", "Ni", "Ni", "Ni", "Ni", "Ni", "Ni", "Ni", "Ni", "Te", "Te", "Te", "Te", "Te", "Te", "Cd", "Cd", "Te", "Te", "Cd", "Cd", "Te", "Te", "Cd", "Cd", "Te", "Te", "Cd", "Cd", "Te", "Te", "Cd", "Cd", "Te", "Te", "Cd", "Cd", "Te", "Te", "Cd", "Cd", "Te", "Te", "Cd", "Cd", "Cd", "Cd", "Te", "Te", "Cd", "Cd", "Te", "Te", "Cd", "Cd", "Te", "Te", "Ni", "Ni", "Ni", "Ni", "Ni", "Ni", "Ni", "Ni", "Nb", "Nb", "Nb", "Nb", "Ni", "Ni", "Ni", "Ni", "Ni", "Ni", "Ni", "Ni", "Ni", "Ni", "Ni", "Ni", "Nb", "Nb", "Nb", "Nb", "Ni", "Ni", "Ni", "Ni", "Ni", "Ni", "Ni", "Ni", "Ni", "Ni", "Ni", "Ni", "Nb", "Nb", "Nb", "Nb", "Ni", "Ni", "Ni", "Ni"], "cartesian_positions_angstrom": [[0.808, 4.044, -16.953], [0.808, 10.605, -16.953], [2.556, 7.323, -16.952], [-2.084, 7.323, -16.952], [-1.361, 3.047, -16.131], [0.082, 12.888, -16.13], [-1.361, 9.608, -16.132], [0.082, 6.328, -16.13], [0.997, 8.636, -15.402], [0.997, 2.076, -15.402], [-2.279, 5.357, -15.397], [2.36, 5.357, -15.397], [0.095, 10.987, -14.527], [0.095, 4.427, -14.527], [3.26, 7.706, -14.525], [-1.379, 7.706, -14.525], [-2.132, 3.45, -13.73], [-2.132, 10.01, -13.73], [0.849, 6.735, -13.72], [-3.79, 6.735, -13.72], [0.248, 9.115, -12.705], [0.248, 2.554, -12.705], [3.107, 5.822, -12.695], [-1.532, 5.822, -12.695], [2.306, 8.326, -9.461], [-2.333, 8.326, -9.461], [-0.016, 7.001, -8.701], [-0.016, 0.44, -8.701], [-0.011, 11.429, -6.918], [-0.011, 4.869, -6.918], [-2.329, 9.77, -7.039], [-2.329, 3.21, -7.039], [-2.32, 8.201, -4.639], [2.32, 8.201, -4.639], [-4.639, 6.561, -4.639], [0.0, 6.561, -4.639], [0.0, 11.481, -2.32], [0.0, 4.92, -2.32], [-2.32, 9.841, -2.32], [-2.32, 3.28, -2.32], [-2.32, 8.201, 0.0], [2.32, 8.201, 0.0], [-4.639, 6.561, 0.0], [0.0, 6.561, 0.0], [0.0, 11.481, 2.32], [0.0, 4.92, 2.32], [-2.32, 9.841, 2.32], [-2.32, 3.28, 2.32], [-2.32, 8.201, 4.639], [2.32, 8.201, 4.639], [-4.639, 6.561, 4.639], [0.0, 6.561, 4.639], [-0.0, 11.479, 6.964], [0.0, 4.918, 6.964], [-2.316, 9.847, 6.927], [-2.316, 3.286, 6.926], [4.614, 6.593, 9.227], [-0.025, 6.593, 9.227], [2.297, 8.208, 9.28], [-2.342, 8.208, 9.28], [-2.293, 3.394, 11.459], [2.347, 3.394, 11.459], [0.023, 4.98, 11.576], [0.023, 11.541, 11.576], [-0.307, 5.781, 14.265], [-0.308, 12.341, 14.264], [2.686, 9.007, 14.323], [-1.953, 9.007, 14.323], [0.399, 8.198, 15.401], [0.399, 1.638, 15.4], [-2.696, 4.804, 15.464], [1.943, 4.805, 15.464], [2.768, 7.132, 16.137], [-1.872, 7.132, 16.137], [-0.448, 3.882, 16.209], [-0.448, 10.442, 16.209], [0.478, 6.2, 17.014], [-4.161, 6.2, 17.013], [1.841, 9.499, 17.066], [1.841, 2.938, 17.066], [-1.87, 5.261, 17.783], [2.769, 5.261, 17.783], [-0.437, 1.942, 17.786], [-0.437, 8.503, 17.786], [-2.61, 7.518, 18.594], [2.029, 7.518, 18.594], [0.29, 4.245, 18.604], [0.29, 10.805, 18.604], [4.21, 6.54, 19.42], [-0.429, 6.54, 19.42], [-1.875, 3.261, 19.426], [-1.875, 9.822, 19.426], [0.478, 2.294, 20.211], [0.478, 8.854, 20.211], [-2.787, 5.576, 20.209], [1.852, 5.576, 20.209], [2.763, 7.895, 21.004], [-1.876, 7.895, 21.004], [-0.432, 4.617, 21.005], [-0.432, 11.177, 21.005], [0.314, 6.912, 21.814], [-4.326, 6.912, 21.814], [2.022, 10.192, 21.817], [2.022, 3.631, 21.817], [-0.432, 2.645, 22.626], [-0.432, 9.206, 22.626], [-1.873, 5.926, 22.627], [2.766, 5.926, 22.627], [0.479, 4.967, 23.424], [0.479, 11.528, 23.424], [-2.786, 8.247, 23.424], [1.853, 8.247, 23.424], [-1.872, 3.999, 24.207], [2.767, 4.0, 24.207], [-0.433, 7.281, 24.205], [-0.433, 0.72, 24.205]]}, "structure_relaxed_in_r2scan": {"lattice_angstrom": [[4.639, 6.561, 0.0], [-4.639, 6.561, 0.0], [-0.52, -0.98, 41.992]], "species": ["Ni", "Ni", "Ni", "Ni", "Ni", "Ni", "Ni", "Ni", "Nb", "Nb", "Nb", "Nb", "Ni", "Ni", "Ni", "Ni", "Ni", "Ni", "Ni", "Ni", "Te", "Te", "Te", "Te", "Te", "Te", "Cd", "Cd", "Te", "Te", "Cd", "Cd", "Te", "Te", "Cd", "Cd", "Te", "Te", "Cd", "Cd", "Te", "Te", "Cd", "Cd", "Te", "Te", "Cd", "Cd", "Te", "Te", "Cd", "Cd", "Te", "Te", "Cd", "Cd", "Cd", "Cd", "Te", "Te", "Cd", "Cd", "Te", "Te", "Cd", "Cd", "Te", "Te", "Ni", "Ni", "Ni", "Ni", "Ni", "Ni", "Ni", "Ni", "Nb", "Nb", "Nb", "Nb", "Ni", "Ni", "Ni", "Ni", "Ni", "Ni", "Ni", "Ni", "Ni", "Ni", "Ni", "Ni", "Nb", "Nb", "Nb", "Nb", "Ni", "Ni", "Ni", "Ni", "Ni", "Ni", "Ni", "Ni", "Ni", "Ni", "Ni", "Ni", "Nb", "Nb", "Nb", "Nb", "Ni", "Ni", "Ni", "Ni"], "cartesian_positions_angstrom": [[0.815, 4.038, -16.966], [0.815, 10.599, -16.966], [2.561, 7.319, -16.967], [-2.078, 7.319, -16.967], [-1.359, 3.061, -16.143], [0.091, 12.905, -16.145], [-1.359, 9.622, -16.143], [0.091, 6.344, -16.145], [1.015, 8.648, -15.424], [1.015, 2.087, -15.424], [-2.285, 5.371, -15.425], [2.354, 5.371, -15.425], [0.087, 10.989, -14.516], [0.087, 4.429, -14.516], [3.279, 7.704, -14.505], [-1.36, 7.704, -14.505], [-2.178, 3.489, -13.732], [-2.178, 10.05, -13.732], [0.906, 6.767, -13.72], [-3.733, 6.767, -13.72], [0.17, 9.138, -12.74], [0.17, 2.578, -12.74], [3.196, 5.848, -12.727], [-1.443, 5.848, -12.727], [2.306, 8.316, -9.435], [-2.333, 8.316, -9.435], [-0.014, 6.978, -8.716], [-0.014, 0.417, -8.716], [-0.012, 11.425, -6.905], [-0.012, 4.864, -6.905], [-2.333, 9.768, -7.041], [-2.333, 3.208, -7.041], [-2.32, 8.201, -4.639], [2.32, 8.201, -4.639], [-4.639, 6.561, -4.639], [0.0, 6.561, -4.639], [0.0, 11.481, -2.32], [0.0, 4.92, -2.32], [-2.32, 9.841, -2.32], [-2.32, 3.28, -2.32], [-2.32, 8.201, 0.0], [2.32, 8.201, 0.0], [-4.639, 6.561, 0.0], [0.0, 6.561, 0.0], [0.0, 11.481, 2.32], [0.0, 4.92, 2.32], [-2.32, 9.841, 2.32], [-2.32, 3.28, 2.32], [-2.32, 8.201, 4.639], [2.32, 8.201, 4.639], [-4.639, 6.561, 4.639], [0.0, 6.561, 4.639], [-0.007, 11.482, 6.953], [-0.007, 4.921, 6.953], [-2.325, 9.84, 6.952], [-2.325, 3.279, 6.952], [4.61, 6.583, 9.241], [-0.029, 6.583, 9.241], [2.294, 8.207, 9.28], [-2.345, 8.208, 9.28], [-2.306, 3.367, 11.517], [2.333, 3.367, 11.517], [0.009, 4.981, 11.572], [0.009, 11.541, 11.572], [-0.324, 5.748, 14.281], [-0.324, 12.309, 14.281], [2.732, 8.959, 14.326], [-1.907, 8.959, 14.326], [0.397, 8.181, 15.386], [0.397, 1.621, 15.386], [-2.697, 4.782, 15.456], [1.942, 4.782, 15.456], [2.757, 7.133, 16.128], [-1.882, 7.133, 16.128], [-0.451, 3.872, 16.206], [-0.451, 10.433, 16.206], [0.477, 6.202, 17.012], [-4.162, 6.202, 17.012], [1.833, 9.504, 17.059], [1.833, 2.943, 17.059], [-1.875, 5.255, 17.783], [2.764, 5.255, 17.783], [-0.445, 1.934, 17.792], [-0.445, 8.494, 17.792], [-2.607, 7.522, 18.597], [2.032, 7.522, 18.597], [0.286, 4.244, 18.604], [0.286, 10.805, 18.604], [4.213, 6.549, 19.418], [-0.426, 6.549, 19.418], [-1.887, 3.277, 19.421], [-1.887, 9.838, 19.421], [0.488, 2.303, 20.208], [0.488, 8.864, 20.208], [-2.79, 5.589, 20.211], [1.849, 5.589, 20.211], [2.766, 7.907, 21.007], [-1.873, 7.907, 21.007], [-0.431, 4.62, 21.009], [-0.431, 11.18, 21.009], [0.312, 6.924, 21.814], [-4.327, 6.924, 21.814], [2.021, 10.204, 21.815], [2.021, 3.643, 21.815], [-0.43, 2.666, 22.619], [-0.43, 9.227, 22.619], [-1.874, 5.944, 22.62], [2.765, 5.944, 22.62], [0.485, 4.984, 23.42], [0.485, 11.544, 23.42], [-2.787, 8.264, 23.421], [1.852, 8.264, 23.421], [-1.88, 4.019, 24.207], [2.759, 4.019, 24.207], [-0.425, 7.299, 24.206], [-0.425, 0.738, 24.206]]}}, {"contact_face": "(110)", "contact_strains_percent": [2.8, -0.4], "area_angstrom2": 91.3, "formula": "Cd33Nb24Ni70Te36", "electron_barrier_eV": -0.04, "hole_barrier_eV": 1.29, "interface_energy_J_per_m2": 1.18, "rough_electron_barriers_at_the_semiconductors_upper_and_lower_faces_from_the_field_in_its_middle_eV": [-0.23, 0.14], "k_mesh": [4, 2, 1], "largest_force_eV_per_angstrom": 0.083, "relaxation_settled": true, "thickest_mixed_layer_angstrom": 0.0, "contact_atoms": 94, "contact_atoms_over_3.6_angstrom_from_the_semiconductors": 58, "structure_from_the_learned_potential": {"lattice_angstrom": [[4.639, 6.561, 0.0], [-9.278, 6.561, 0.0], [-5.065, 2.323, 39.065]], "species": ["Ni", "Ni", "Ni", "Ni", "Ni", "Ni", "Ni", "Ni", "Ni", "Ni", "Ni", "Ni", "Nb", "Nb", "Nb", "Nb", "Nb", "Nb", "Ni", "Ni", "Ni", "Ni", "Ni", "Ni", "Ni", "Ni", "Ni", "Ni", "Te", "Cd", "Cd", "Te", "Cd", "Te", "Te", "Te", "Cd", "Te", "Te", "Cd", "Cd", "Te", "Te", "Te", "Cd", "Cd", "Cd", "Te", "Te", "Te", "Cd", "Cd", "Cd", "Te", "Te", "Te", "Cd", "Cd", "Cd", "Te", "Te", "Te", "Cd", "Cd", "Cd", "Te", "Te", "Te", "Cd", "Cd", "Cd", "Te", "Te", "Te", "Cd", "Cd", "Cd", "Te", "Te", "Te", "Cd", "Cd", "Cd", "Cd", "Cd", "Cd", "Te", "Te", "Te", "Te", "Cd", "Cd", "Te", "Cd", "Te", "Te", "Te", "Ni", "Ni", "Ni", "Ni", "Ni", "Ni", "Nb", "Nb", "Nb", "Nb", "Nb", "Nb", "Ni", "Ni", "Ni", "Ni", "Ni", "Ni", "Ni", "Ni", "Ni", "Ni", "Ni", "Ni", "Ni", "Ni", "Ni", "Ni", "Ni", "Ni", "Nb", "Nb", "Nb", "Nb", "Nb", "Nb", "Ni", "Ni", "Ni", "Ni", "Ni", "Ni", "Ni", "Ni", "Ni", "Ni", "Ni", "Ni", "Ni", "Ni", "Ni", "Ni", "Ni", "Ni", "Nb", "Nb", "Nb", "Nb", "Nb", "Nb", "Ni", "Ni", "Ni", "Ni", "Ni", "Ni"], "cartesian_positions_angstrom": [[-5.895, 8.266, -16.262], [-3.775, 12.103, -16.249], [-4.359, 3.86, -16.226], [-2.273, 7.749, -16.224], [1.821, 6.114, -16.216], [-0.663, 3.442, -16.207], [-0.878, 1.022, -15.438], [0.135, 7.823, -15.415], [-6.052, 5.579, -15.432], [-4.004, 9.691, -15.436], [-2.43, 5.355, -15.404], [1.726, 3.495, -15.412], [-1.603, 9.685, -14.722], [3.606, 5.098, -14.698], [-2.533, 2.876, -14.678], [-7.673, 7.49, -14.683], [-4.195, 7.176, -14.621], [0.073, 5.305, -14.542], [-5.8, 9.074, -13.895], [-4.311, 4.588, -13.87], [-0.033, 2.796, -13.838], [1.977, 7.003, -13.834], [-1.756, 7.195, -13.827], [-3.252, 11.504, -13.809], [-6.019, 6.463, -13.119], [-0.213, 0.368, -13.115], [-1.908, 4.751, -13.052], [1.984, 4.382, -13.02], [0.122, 8.556, -12.713], [-3.369, 9.083, -12.408], [-7.472, 8.441, -11.911], [-3.812, 6.022, -11.873], [-1.546, 2.248, -11.772], [-5.046, 11.415, -11.746], [0.049, 4.881, -11.517], [-2.323, 8.573, -9.468], [-4.677, 12.958, -9.127], [2.365, 8.118, -9.175], [-7.014, 8.055, -9.177], [-0.14, 6.784, -9.31], [-4.476, 6.827, -9.001], [-4.579, 4.92, -6.965], [-4.676, 11.346, -6.867], [-0.026, 5.023, -7.035], [-2.274, 9.849, -6.94], [-7.082, 9.848, -6.941], [-2.244, 3.308, -6.912], [-2.32, 8.201, -4.639], [-6.959, 8.201, -4.639], [-2.32, 1.64, -4.639], [-4.639, 6.561, -4.639], [-9.278, 6.561, -4.639], [0.0, 6.561, -4.639], [-4.639, 4.92, -2.32], [-4.639, 11.481, -2.32], [0.0, 4.92, -2.32], [-2.32, 9.841, -2.32], [-6.959, 9.841, -2.32], [-2.32, 3.28, -2.32], [-2.32, 8.201, 0.0], [-6.959, 8.201, 0.0], [-2.32, 1.64, 0.0], [-4.639, 6.561, 0.0], [-9.278, 6.561, 0.0], [0.0, 6.561, 0.0], [-4.639, 4.92, 2.32], [-4.639, 11.481, 2.32], [0.0, 4.92, 2.32], [-2.32, 9.841, 2.32], [-6.959, 9.841, 2.32], [-2.32, 3.28, 2.32], [-2.32, 8.201, 4.639], [-6.959, 8.201, 4.639], [-2.32, 1.64, 4.639], [-4.639, 6.561, 4.639], [-9.278, 6.561, 4.639], [0.0, 6.561, 4.639], [-4.615, 4.889, 6.915], [-4.7, 11.481, 6.973], [0.051, 4.84, 6.932], [-2.337, 9.939, 6.854], [-6.93, 9.678, 7.059], [-2.31, 3.236, 7.015], [0.043, 0.409, 8.847], [0.109, 6.927, 8.749], [-4.798, 6.63, 9.097], [-2.374, 8.165, 9.079], [-6.942, 8.335, 9.53], [-2.295, 1.809, 9.527], [-4.532, 4.872, 11.386], [-1.897, 9.357, 11.534], [-2.639, 2.969, 12.374], [-0.613, 6.923, 12.764], [-7.117, 5.368, 12.788], [0.648, 2.884, 12.829], [3.192, 5.861, 12.837], [-4.625, 8.328, 12.857], [-4.636, 5.339, 13.961], [0.456, 0.615, 14.024], [-1.201, 4.86, 14.024], [1.516, 7.467, 14.023], [-6.315, 9.742, 14.038], [-2.71, 9.484, 14.037], [-0.16, 9.358, 14.753], [-2.789, 6.885, 14.778], [1.298, 4.958, 14.826], [-4.342, 11.278, 14.868], [-1.292, 2.495, 14.905], [-6.373, 7.185, 14.9], [-6.496, 4.68, 15.566], [-2.972, 4.345, 15.59], [-0.357, 6.841, 15.61], [3.228, 6.534, 15.632], [1.195, 2.459, 15.641], [-4.498, 8.753, 15.65], [-2.047, 8.781, 16.321], [-4.599, 6.126, 16.343], [-6.182, 10.53, 16.386], [1.53, 8.32, 16.392], [-8.267, 6.606, 16.403], [-0.545, 4.414, 16.407], [-4.799, 3.701, 17.172], [-2.197, 6.193, 17.176], [1.377, 5.894, 17.199], [-3.723, 10.557, 17.217], [-6.347, 8.098, 17.227], [-0.654, 1.794, 17.233], [1.232, 3.431, 18.034], [-0.324, 7.805, 18.013], [-6.484, 5.618, 18.019], [3.868, 5.814, 18.031], [-2.33, 3.632, 18.025], [-3.85, 8.01, 18.012], [-8.161, 7.446, 18.811], [-0.445, 5.268, 18.789], [-1.976, 9.643, 18.784], [2.169, 7.712, 18.799], [-4.009, 5.534, 18.776], [-5.548, 9.906, 18.799], [-0.547, 2.608, 19.621], [-2.089, 6.999, 19.608], [-3.627, 11.374, 19.622], [-5.747, 7.527, 19.626], [1.974, 5.333, 19.613], [-4.219, 3.159, 19.608], [1.868, 2.677, 20.447], [0.315, 7.059, 20.418], [-5.86, 4.887, 20.438], [3.897, 6.791, 20.441], [-2.299, 4.618, 20.419], [-3.832, 8.994, 20.438], [-5.532, 10.862, 21.229], [-2.446, 2.136, 21.209], [-3.972, 6.529, 21.218], [-7.527, 6.716, 21.232], [0.193, 4.514, 21.207], [-1.346, 8.903, 21.221], [-5.646, 8.33, 22.06], [2.073, 6.14, 21.988], [-4.099, 3.997, 22.004], [0.035, 2.036, 22.041], [-1.497, 6.425, 22.0], [-3.038, 10.817, 22.029]]}, "structure_relaxed_in_r2scan": {"lattice_angstrom": [[4.639, 6.561, 0.0], [-9.278, 6.561, 0.0], [-5.019, 2.346, 39.08]], "species": ["Ni", "Ni", "Ni", "Ni", "Ni", "Ni", "Ni", "Ni", "Ni", "Ni", "Ni", "Ni", "Nb", "Nb", "Nb", "Nb", "Nb", "Nb", "Ni", "Ni", "Ni", "Ni", "Ni", "Ni", "Ni", "Ni", "Ni", "Ni", "Te", "Cd", "Cd", "Te", "Cd", "Te", "Te", "Te", "Cd", "Te", "Te", "Cd", "Cd", "Te", "Te", "Te", "Cd", "Cd", "Cd", "Te", "Te", "Te", "Cd", "Cd", "Cd", "Te", "Te", "Te", "Cd", "Cd", "Cd", "Te", "Te", "Te", "Cd", "Cd", "Cd", "Te", "Te", "Te", "Cd", "Cd", "Cd", "Te", "Te", "Te", "Cd", "Cd", "Cd", "Te", "Te", "Te", "Cd", "Cd", "Cd", "Cd", "Cd", "Cd", "Te", "Te", "Te", "Te", "Cd", "Cd", "Te", "Cd", "Te", "Te", "Te", "Ni", "Ni", "Ni", "Ni", "Ni", "Ni", "Nb", "Nb", "Nb", "Nb", "Nb", "Nb", "Ni", "Ni", "Ni", "Ni", "Ni", "Ni", "Ni", "Ni", "Ni", "Ni", "Ni", "Ni", "Ni", "Ni", "Ni", "Ni", "Ni", "Ni", "Nb", "Nb", "Nb", "Nb", "Nb", "Nb", "Ni", "Ni", "Ni", "Ni", "Ni", "Ni", "Ni", "Ni", "Ni", "Ni", "Ni", "Ni", "Ni", "Ni", "Ni", "Ni", "Ni", "Ni", "Nb", "Nb", "Nb", "Nb", "Nb", "Nb", "Ni", "Ni", "Ni", "Ni", "Ni", "Ni"], "cartesian_positions_angstrom": [[-5.917, 8.261, -16.278], [-3.792, 12.098, -16.263], [-4.365, 3.856, -16.231], [-2.289, 7.741, -16.229], [1.812, 6.089, -16.234], [-0.667, 3.438, -16.22], [-0.869, 1.011, -15.457], [0.119, 7.81, -15.428], [-6.05, 5.579, -15.449], [-4.01, 9.698, -15.44], [-2.43, 5.329, -15.409], [1.722, 3.496, -15.421], [-1.598, 9.681, -14.741], [3.595, 5.08, -14.715], [-2.514, 2.874, -14.678], [-7.678, 7.474, -14.686], [-4.216, 7.168, -14.647], [0.063, 5.313, -14.559], [-5.826, 9.054, -13.912], [-4.298, 4.56, -13.835], [-0.048, 2.799, -13.854], [1.985, 6.984, -13.86], [-1.799, 7.194, -13.802], [-3.25, 11.534, -13.821], [-5.971, 6.477, -13.118], [-0.215, 0.368, -13.112], [-1.87, 4.732, -13.012], [2.014, 4.384, -12.989], [0.142, 8.557, -12.729], [-3.398, 9.121, -12.473], [-7.477, 8.428, -11.924], [-3.692, 6.057, -11.9], [-1.531, 2.227, -11.781], [-5.024, 11.437, -11.73], [0.079, 4.843, -11.479], [-2.317, 8.584, -9.439], [-4.7, 12.955, -9.163], [2.343, 8.134, -9.161], [-7.017, 8.04, -9.166], [-0.158, 6.775, -9.347], [-4.465, 6.835, -9.024], [-4.579, 4.931, -6.95], [-4.681, 11.36, -6.856], [-0.017, 5.029, -7.018], [-2.276, 9.858, -6.945], [-7.078, 9.844, -6.968], [-2.243, 3.318, -6.932], [-2.32, 8.201, -4.639], [-6.959, 8.201, -4.639], [-2.32, 1.64, -4.639], [-4.639, 6.561, -4.639], [-9.278, 6.561, -4.639], [0.0, 6.561, -4.639], [-4.639, 4.92, -2.32], [-4.639, 11.481, -2.32], [0.0, 4.92, -2.32], [-2.32, 9.841, -2.32], [-6.959, 9.841, -2.32], [-2.32, 3.28, -2.32], [-2.32, 8.201, 0.0], [-6.959, 8.201, 0.0], [-2.32, 1.64, 0.0], [-4.639, 6.561, 0.0], [-9.278, 6.561, 0.0], [0.0, 6.561, 0.0], [-4.639, 4.92, 2.32], [-4.639, 11.481, 2.32], [0.0, 4.92, 2.32], [-2.32, 9.841, 2.32], [-6.959, 9.841, 2.32], [-2.32, 3.28, 2.32], [-2.32, 8.201, 4.639], [-6.959, 8.201, 4.639], [-2.32, 1.64, 4.639], [-4.639, 6.561, 4.639], [-9.278, 6.561, 4.639], [0.0, 6.561, 4.639], [-4.62, 4.892, 6.899], [-4.688, 11.477, 6.957], [0.039, 4.858, 6.936], [-2.331, 9.926, 6.879], [-6.942, 9.698, 7.052], [-2.316, 3.235, 7.026], [0.059, 0.411, 8.834], [0.1, 6.9, 8.832], [-4.799, 6.612, 9.122], [-2.387, 8.145, 9.066], [-6.936, 8.348, 9.496], [-2.277, 1.79, 9.485], [-4.574, 4.816, 11.345], [-2.007, 9.378, 11.54], [-2.685, 2.974, 12.402], [-0.687, 6.937, 12.742], [-7.147, 5.346, 12.789], [0.616, 2.89, 12.823], [3.138, 5.836, 12.842], [-4.649, 8.226, 12.877], [-4.661, 5.38, 13.939], [0.411, 0.609, 14.04], [-1.195, 4.834, 14.014], [1.449, 7.474, 14.022], [-6.331, 9.738, 14.039], [-2.746, 9.468, 14.042], [-0.16, 9.393, 14.746], [-2.776, 6.865, 14.788], [1.276, 4.965, 14.827], [-4.356, 11.265, 14.864], [-1.321, 2.468, 14.889], [-6.415, 7.203, 14.883], [-6.51, 4.686, 15.57], [-2.979, 4.351, 15.585], [-0.363, 6.848, 15.637], [3.22, 6.529, 15.655], [1.19, 2.472, 15.667], [-4.496, 8.737, 15.676], [-2.046, 8.796, 16.345], [-4.599, 6.124, 16.351], [-6.181, 10.522, 16.407], [1.542, 8.312, 16.418], [-8.265, 6.603, 16.422], [-0.547, 4.41, 16.423], [-4.79, 3.699, 17.175], [-2.194, 6.183, 17.184], [1.384, 5.891, 17.214], [-3.71, 10.573, 17.217], [-6.337, 8.094, 17.236], [-0.642, 1.802, 17.228], [1.239, 3.437, 18.04], [-0.32, 7.811, 18.027], [-6.471, 5.624, 18.021], [3.875, 5.81, 18.042], [-2.32, 3.625, 18.025], [-3.843, 8.008, 18.021], [-8.155, 7.442, 18.831], [-0.442, 5.267, 18.807], [-1.97, 9.645, 18.797], [2.177, 7.712, 18.81], [-4.003, 5.534, 18.788], [-5.536, 9.906, 18.815], [-0.53, 2.618, 19.621], [-2.076, 7.01, 19.616], [-3.612, 11.379, 19.63], [-5.732, 7.521, 19.628], [1.986, 5.331, 19.618], [-4.197, 3.152, 19.618], [1.894, 2.683, 20.445], [0.343, 7.068, 20.423], [-5.84, 4.89, 20.44], [3.918, 6.791, 20.444], [-2.276, 4.626, 20.416], [-3.81, 8.997, 20.436], [-5.513, 10.875, 21.229], [-2.417, 2.152, 21.208], [-3.95, 6.536, 21.222], [-7.496, 6.713, 21.236], [0.22, 4.51, 21.213], [-1.322, 8.908, 21.225], [-5.618, 8.339, 22.068], [2.095, 6.142, 21.996], [-4.072, 3.999, 22.012], [0.063, 2.044, 22.032], [-1.467, 6.435, 22.006], [-3.028, 10.822, 22.04]]}}], "notes_on_the_results": {"notes": ["in cell 1 the two interfaces together are rich in the semiconductor's anions, as the search could choose among a face's endings and add atoms; a real contact with fewer to draw on could have another barrier", "at electron barriers under 0.12 eV the Fermi level is inside r²SCAN's own conduction band, whose electrons may hold the barrier up", "the search could add or remove atoms at the chemical potentials given, as if from a reservoir, and the interface energy includes what that gained; had the two crystals been their only source, with pure elements left over, the same cells would give 1.36 J/m², or less if those elements reacted in turn", "the calculated gap is 0.2 to 0.4 eV narrower than the measured one"]}, "run_times": ["structure search with the learned potential PET-MAD, 2 runs (116 to 163 atoms): 892 to 978 s each on 16 vCPUs (AMD EPYC).", "r²SCAN relaxation in our DFT code, 2 runs (116 to 163 atoms): 288 to 324 s each on 16 vCPUs (AMD EPYC, Intel Xeon).", "r²SCAN single point in our DFT code (116 atoms): 1,250 s on 16 vCPUs (AMD EPYC).", "r²SCAN single point in our DFT code (163 atoms): 129 s on 60 vCPUs (Intel Xeon)."]}